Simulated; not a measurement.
{"formula": "MgSe2O5", "space_group": "Pbcn", "property": "point defect", "of": {"defect": "S on O's site", "site": ["O", "4c", 0, 0.4315, 0.25]}, "method": {"name": "HSE06 supercell at one k-point, with the atoms held where r²SCAN left them after a search in PBEsol, and corrected for its size", "program": "VASP 6.6.1, with our DFT code for the band gap and the permittivities, and pydefect 0.10.1 for the correction", "known_error": "This sort of defect wasn't checked systematically, but donors' levels deeper than 0.1 eV were 0.3 eV from measured ones on average, and anion vacancies' 0.5 eV."}, "notes": ["An electron that might trap itself beside it wasn't sought.", "The remaining notes are on the crystal's structure and ground state.", "The gap in r²SCAN is typically 20 to 30% too narrow, by our tests."], "caution": "Some of these results are doubtful; see the notes after them.", "values": {"stable_charges": null, "transition_levels": null}, "structure": {"cell": {"a": 6.825, "b": 10.39, "c": 6.044}, "sites": [["Mg", "4c", 0, 0.0601, 0.25], ["Se", "8d", 0.1329, 0.3456, 0.0304], ["O", "4c", 0, 0.4315, 0.25], ["O", "8d", 0.1576, 0.0679, 0.5477], ["O", "8d", 0.1912, 0.2086, 0.1572]], "relaxed_in": "r²SCAN", "starting_structure": "a calculated one from the Materials Project"}, "ground_state": {"method": "r²SCAN", "program": "our DFT code", "energy_above_hull_meV_per_atom": 0, "magnetic_order": "none"}, "notes_on_the_results": {"notes": ["Charges from +4 to −2 were calculated, in a supercell of 128 atoms whose images lie 12.4 Å apart. There, at one mean-value k-point, away from Γ, VASP relaxed 26 defect structures with PBEsol, and then, with r²SCAN, the best at each charge that the defect held. A relaxation stops, often at its first step in the second functional, once it is predicted to gain under 4 meV more in the first or 8 meV in the second, and that gain is counted. One that runs out of steps may have up to 50 meV left. The size correction (after Kumagai and Oba) uses a static permittivity of 6.8 to 11.4 by axis. Of three sites it is on the one that is lowest at a charge of 0, by 0.31 and 0.88 eV in PBEsol. Its other charges were started only there, and on another site its levels may differ.", "VASP then ran HSE06 on five of the defect's structures and on the perfect cell, with the atoms held. Those are the states that were stable in r²SCAN or might become so, and the hybrid hasn't tested any other charge. The valence-band top is the perfect cell's highest level, moved by r²SCAN's step from its k-point to the true top, and the gap of 4.4 eV is HSE06's by our DFT code.", "Its levels in HSE06 aren't settled, since the study in r²SCAN, with self-interaction taken out, traps a hole on it, and the hybrid binds it less than that study does, and by under 0.6 eV if at all, on a structure from that study.", "Counting from the valence-band top, the study from r²SCAN's energies, in the same gap, has (+2/+1) unsettled at 0.07 eV; (+1/0) at 0.60 eV; (0/−2) at 3.39 eV. That study's energy at a charge of +1 isn't plain r²SCAN's, whose self-interaction tends to spread a carrier. The trapped hole's energy is taken from its orbital, as calculated in the same structure without that carrier. Not all of that study's levels are settled.", "These further numbers aren't settled. By HSE06's own states, at +2, +1, 0, −1 and −2, the metastable (+1/0) lies 0.09 eV above the valence-band top, (+2/0) lies 0.32 eV above the valence-band top and (0/−2) lies 0.91 eV below the conduction-band bottom."]}, "run_times": {"this_property": ["Our DFT code, r²SCAN single point (32 atoms, 24 k-points): 16 s on 4 vCPUs (AMD EPYC).", "Our DFT code, HSE06 single point with band energies (32 atoms, 18 k-points, bands at 1 k-point): 92 s on 16 vCPUs (AMD EPYC).", "Our DFT code, r²SCAN single point with band energies (32 atoms, 75 k-points, bands at 4 k-points): 11 s on 16 vCPUs (AMD EPYC).", "Our DFT code, r²SCAN DFPT Γ-point phonons, permittivity and Born charges with their ground state (32 atoms, 24 k-points, further k-points of its own for the field's response): 2.1 min on 16 vCPUs (AMD EPYC).", "pydefect, finite-size charge corrections, 34 runs: 2 to 6 s each on 4 vCPUs (AMD EPYC), summing to 84 s.", "Its runs, timed or not, include those on the perfect crystal, and the semilocal search for the defect's structures."]}}